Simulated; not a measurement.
{"formula": "Cd3SiO5", "space_group": "P4/nmm", "property": "point defect", "of": {"defect": "F on O's site", "site": ["O", "2c", 0.25, 0.25, 0.8938]}, "method": {"name": "r²SCAN supercell at one k-point, searched from several starting structures in PBEsol, corrected for its size, and set against HSE06's band edges", "program": "VASP 6.6.1, with our DFT code for the band edges and the permittivity, and pydefect 0.10.1 for the correction"}, "notes": ["Charges from +1 to −1 were calculated, in a supercell of 72 atoms whose images lie 10.0 Å apart. There, at one mean-value k-point, away from Γ, VASP relaxed twelve defect structures with PBEsol, and then, with r²SCAN, the best at each charge that the defect held. A relaxation stops, often at its first step in the second functional, once it is predicted to gain under 4 meV more in the first or 8 meV in the second, and that gain is counted. One that runs out of steps may have up to 50 meV left. The size correction (after Kumagai and Oba) uses a static permittivity of 9.4 to 19.2 by axis. Of two sites it is on the one that is lowest at a charge of +1, by 1.23 eV in PBEsol. Its other charges were started only there, and on another site its levels may differ.", "F₂ and O₂ are taken as no richer than at 1000 K and 1 bar, and all else is at 0 K.", "The remaining notes are on the crystal's structure and ground state.", "The gap of an oxide of Zn, Cd, In or tetravalent Sn in r²SCAN is often half the real one."], "caution": "Some of these results are doubtful; see the notes after them.", "values": {"host_band_gap_eV": 2.52, "stable_charges": [1, 0], "further_charges_may_be_stable": true, "transition_levels": [{"charges": "+1/0", "above_valence_band_eV": 2.5, "below_conduction_band_eV": 0.02, "kind": "shallow donor"}], "formation_energy_with_fermi_level_at_valence_band_top_eV": {"+1": -2.76, "0": -0.26}, "formation_energy_with_fermi_level_in_mid_gap_eV": -1.5, "growth_for_these_energies": {"favours_the_defect": "most", "chemical_potentials_from_elements_at_0_K_eV": {"F": -3.75, "O": -2.51}, "in_equilibrium_with": ["elemental Cd", "solid CdO from the Materials Project", "solid Cd₄OF₆ from the Materials Project"]}}, "structure": {"origin_choice": 2, "cell": {"a": 6.827, "c": 4.997}, "sites": [["Cd", "2c", 0.25, 0.25, 0.4647], ["Cd", "4d", 0, 0, 0], ["Si", "2b", 0.75, 0.25, 0.5], ["O", "2c", 0.25, 0.25, 0.8938], ["O", "8i", 0.25, 0.5607, 0.3008]], "relaxed_in": "r²SCAN", "starting_structure": "a calculated one from the Materials Project"}, "ground_state": {"method": "r²SCAN", "program": "our DFT code", "energy_above_hull_meV_per_atom": 1, "magnetic_order": "none"}, "notes_on_the_results": {"notes": ["Its formation energy is below zero at every Fermi level, so either the crystal takes up this defect in bulk, or a competing phase that would limit it isn't listed.", "Aligned by the mean electrostatic potential, HSE06's valence-band top lies 0.70 eV below r²SCAN's, and its conduction-band bottom 0.27 eV above r²SCAN's, whose gap is 1.54 eV with the supercell's settings. Unless it is said below, a deep level stays put while those edges move, so its depth changes by that edge's shift.", "The level (+1/0) is shallow: no deeper state of its electron was found by a search that began in PBEsol, and a hydrogen-like model with a calculated band mass of 0.28 free-electron masses binds it by roughly 0.017 eV.", "At a charge of +1, it has 5 Cd at 2.22 to 2.69 Å, where O had 5 Cd at 2.14 to 2.47 Å.", "At a charge of −1 the extra electrons spread widely from each of the search's usual starting structures that settled in PBEsol, whose conduction band lies too low. So four distorted starting structures were relaxed again at a k-point where that band lies 1.10 eV higher. The lowest structure that kept those electrons localised was relaxed in r²SCAN at the usual k-point, but gave no such state there. A DX centre isn't ruled out.", "Only the nearest neighbours are listed, so longer bonds may be left out. HSE06 often makes so wide a gap too narrow, by a few tenths of an eV or, in the widest, by over 2 eV, so levels may lie further from one edge or both than is given, and one just inside the true gap may be missed. The edges' error also passes into the formation energies of charged states, and of those with a shallow or localised carrier."], "on_the_method": {"known_error": "Twenty donors' levels were 0.15 eV from measured ones on average, but the seven deeper than 0.1 eV were 0.4 off and the worst 1.4; formation energies were 0.5 eV off for Schottky and Frenkel pairs, nearly all in halides, and a like calculation of neutral oxygen vacancies was 0.8 eV off."}}, "run_times": {"this_property": ["Our DFT code, r²SCAN single point (18 atoms, 48 k-points): 8 s on 4 vCPUs (Intel Xeon 6975P-C).", "Our DFT code, HSE06 single point with band energies (18 atoms, 54 k-points, bands at 1 k-point): 34 s on 16 vCPUs (AMD EPYC).", "Our DFT code, r²SCAN single point with band energies (18 atoms, 108 k-points, bands at 4 k-points): 18 s on 4 vCPUs (AMD EPYC).", "Our DFT code, r²SCAN DFPT Γ-point phonons, permittivity and Born charges with their ground state (18 atoms, 72 k-points, further k-points of its own for the field's response): 83 s on 16 vCPUs (AMD EPYC).", "pydefect, finite-size charge corrections, 13 runs: 2 to 3 s each on 4 vCPUs, summing to 32 s.", "Its runs, timed or not, include those on the perfect crystal, and any on an element, but not those behind its hull of competing phases."]}}